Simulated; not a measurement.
{"formula": "HfRuPtZn", "space_group": "F-43m", "property": "orbital make-up of the electronic states", "method": {"name": "r²SCAN, with Löwdin's projections of the states", "program": "our DFT code", "known_error": "In our tests on 61 crystals, our DFT code and VASP agreed within 0.05 eV on a centre and 1 point on a share nine times in ten, but another choice of orbitals often changes a share by 10 to 60% of itself, and typically moves a centre by 0.1 eV, or by 0.3 for an early metal's d and 0.7 for a metal's p."}, "notes": ["Our DFT code projects the states on free atoms' orbitals, made orthogonal by Löwdin's method, and our own script averages over energy, so counts and shares are approximate.", "A shell's centre is the mean energy of the middle 80% of its filled states, over all its element's atoms, and its marks are the means around their 10% and 90% points. Its count includes its share of the bonds, so a formally empty shell has one too.", "In our tests against measurement (in arXiv:1505.05245 and arXiv:2007.11150), r²SCAN put the d states of Zn and Cd 1.6 to 3.2 eV too high.", "Energies are from the Fermi level, and states are counted down to −12 eV, or −17 for Hf 5d and Zn 3d. A shell may have gaps between its marks, so its centre is a mean and needn't be a level. Weight in a distant band can pull a mark far out, and the centre too.", "Densities of states are of both spins, and are converged to about 5%, except beside narrow peaks and in dips. Those at the Fermi level are averaged over about 0.1 eV, so beside a steep edge they take in its tail.", "The rest of the states lies in shells that aren't named, such as most elements' outer s, or in no orbital, as between the atoms. Most metals' empty p shells aren't projected on, so their neighbours' counts and shares take in part of that weight.", "These states are calculated without spin–orbit coupling, which would split Hf 5d and Pt 5d."], "structure": {"cell": {"a": 6.282}, "sites": [["Hf", "4a", 0, 0, 0], ["Ru", "4c", 0.25, 0.25, 0.25], ["Pt", "4d", 0.75, 0.75, 0.75], ["Zn", "4b", 0.5, 0.5, 0.5]], "relaxed_in": "r²SCAN", "starting_structure": "a calculated one from the Open Quantum Materials Database"}, "values": {"filled_shells": {"Hf 5d": {"electrons_per_atom": 3.1, "centre_eV": -3.48, "lower_mark_eV": -6.5, "upper_mark_eV": -1.0}, "Ru 4d": {"electrons_per_atom": 7.6, "centre_eV": -2.35, "lower_mark_eV": -5.0, "upper_mark_eV": -1.2}, "Pt 5d": {"electrons_per_atom": 8.9, "centre_eV": -4.45, "lower_mark_eV": -6.1, "upper_mark_eV": -2.6}, "Zn 3d": {"electrons_per_atom": 10.0, "centre_eV": -7.45, "lower_mark_eV": -7.6, "upper_mark_eV": -6.6}}, "states_at_the_fermi_level_per_eV_per_atom": 0.083, "mean_states_per_eV_per_atom_in_ranges_from_the_fermi_level": {"−1.5 to 0 eV": 0.45, "−0.3 to 0 eV": 0.055, "0 to 0.3 eV": 0.19, "0 to 1.5 eV": 0.52}, "shares_at_the_fermi_level_percent": {"Ru 4d": 37, "Hf 5d": 30, "Pt 5d": 15, "Zn 3d": 1, "the rest": 18}, "states_at_the_fermi_level_per_eV_per_atom_of_its_element": {"Hf 5d": 0.099, "Ru 4d": 0.12, "Pt 5d": 0.049, "Zn 3d": 0.002}}, "ground_state": {"method": "r²SCAN", "program": "our DFT code", "energy_above_hull_meV_per_atom": 0, "magnetic_order": "none"}, "notes_on_the_results": {"notes": ["Within 1.5 eV of the Fermi level the density of states, per eV and atom and averaged over about 0.1 eV, is highest (1.18) at the lower end of that range. Within 1.5 eV of the Fermi level it is lowest (0.052) at −0.20 eV."]}, "run_times": {"this_property": ["Our DFT code, r²SCAN single point with density of states (4 atoms, 10×10×10 k-mesh, 18×18×18 k-mesh for the density of states): 22 s on 4 vCPUs (AMD EPYC)."]}}